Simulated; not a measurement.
{"material": "I4/mmm ZrAl₃(001) on Fm-3m TiN(100)", "family": "joints between two conductors", "design": {"substrate": "TiN", "film": "ZrAl3", "fit": 1}, "method": "One abrupt interface between two stoichiometric slabs in vacuum, at 0 K, with the film strained to the substrate. Indices are on the axes of each space group's standard setting. Each crystal was relaxed beforehand in r²SCAN+rVV10 in VASP. The learned potential PET-MAD ranked its faces and endings, and with D3 chose the arrangement, and but for magnetic metals and some other magnets set the film's thinning and inner displacements and each slab's far face, which DFT holds as they are. r²SCAN+rVV10 in our DFT code (PAW, 480 eV, dipole correction) relaxed up to 6 Å on each side of the interface, and the same atoms of each slab alone, for up to three pairs of endings. The values are those of the pair with the highest work of separation less the cost of its two cuts, which is the potential's less what the bare slabs gain in DFT.", "check_against_measurements": {"summary": "The works were compared with published values for 30 pairs. The 6 pairs of solid elements, whose values rest on estimated surface energies, were 0.27 J/m² off (root mean square), but the 24 of a metal on a carbide, nitride or boride, mostly measured as liquid drops and then raised by 28% (the median by which the solid metals' calculated surface energies exceed their liquids' measured surface tensions), were 1.3 J/m² too high on average, and their differences hardly beat predicting none (1.15 against 1.26 J/m²). The work functions of 41 faces, nearly all of elements, were 0.31 eV off, and 0.11 eV too low on average. Works between other compounds, and the distance, are unchecked. About a fifth of the library was added after this comparison: most of its magnets, ordered alloys and semimetals, every crystal of over 24 atoms, and those with Pr, Nd or a noble gas.", "properties": {"work of separation": {"bar": "missed, with an error in a change of 1.18 J/m², against a bar of 0.45 and 1.44 for predicting no change", "least_change_taken_as_resolved": "1.45 J/m²"}, "contact potential": {"bar": "missed, with an error in a change of 0.41 eV, against a bar of 0.30 and 0.82 for predicting no change", "least_change_taken_as_resolved": "0.45 eV"}}}, "warnings": ["Nothing tests how far the two crystals would react in time, or whether this interface could be grown. Other faces, endings or oxygen contents can give very different values."], "substrate": {"formula": "TiN", "space_group": "Fm-3m", "lattice_lengths_A": [4.233, 4.233, 4.233], "face": "(100)", "cells_in_the_ending": 1, "outer_planes_before_relaxing": "TiN, TiN at 2.1 Å", "on_the_relaxed_bare_face": "each element's outermost atom lies at a depth of 0.0 Å for N and 0.2 Å for Ti", "bare_work_function_eV": 2.81}, "film": {"formula": "ZrAl3", "space_group": "I4/mmm", "lattice_lengths_A": [3.994, 3.994, 17.179], "face": "(001)", "cells_in_the_ending": 1, "outer_planes_before_relaxing": "ZrAl, Al₂ at 2.2 Å", "on_the_relaxed_bare_face": "each element's outermost atom lies at a depth of 0.0 Å for Al and 0.2 Å for Zr", "note": "The lattice lengths are the unstrained crystal's, and the bare levels the strained film's.", "bare_work_function_eV": 4.26}, "fit": "5 cells of ZrAl₃(001) on 9 of TiN(100), with [120] along [011], in 80.6 Å² and 188 atoms; the film is strained by +0.5% and +0.5% in the plane and −0.2% along its normal", "values": {"work_of_separation_J_per_m2": 1.71, "shortest_distance_across_A": 2.18, "contact_potential_eV": 1.44}, "standard_errors": {}, "definitions": {"work_of_separation_J_per_m2": "The energy to part the interface into two relaxed slabs, with the film still strained.", "shortest_distance_across_A": "The shortest distance between an atom of the substrate and one of the film.", "contact_potential_eV": "The film's work function less the substrate's, on the bare faces that join."}, "search": ["the learned potential PET-MAD, with D3's dispersion, relaxed 32 placings of 2 pairs of endings, and has a work of separation of 1.74 J/m² for this one", "TiN ends, before relaxing and in one cell of its face, in TiN, TiN at 2.1 Å", "ZrAl₃ ends, before relaxing and in one cell of its face, in ZrAl, Al₂ at 2.2 Å"], "other_endings": ["in the same DFT with ZrAl₃ ending in Al₂, ZrAl at 2.2 Å, which ranks 0.26 J/m² behind: contact potential +1.45 eV and work of separation 1.47 J/m², with a bare work function of 4.26 eV for ZrAl₃ and Al–N nearest across (its joined cell's furthest atom, of Al, moved 0.46 Å)"], "bonding": "shortest distance across 2.18 Å (Al–N, the film's atom first); contacts within 1.17 times their covalent radii and 0.7 Å of both atoms' shortest: Al–N 5.0 per nm² at 2.18 Å, Zr–N 6.2 per nm² at 2.32–2.43 Å, Al–Ti 11.2 per nm² at 2.80–2.86 Å, Zr–Ti 9.9 per nm² at 2.88–3.12 Å", "structure": {"cell_A": [[8.979, 0.0, 0.0], [0.0, 8.979, 0.0], [0.0, 0.0, 40.96]], "symbols": "Ti N Ti N Ti N Ti N Ti N Ti N Ti N Ti N Ti N Ti N Ti N Ti N Ti N Ti N Ti N Ti N Ti N Ti N Ti N Ti N Ti N Ti N Ti N Ti N Ti N Ti N Ti N Ti N Ti N Ti N Ti N Ti N Ti N Ti N Ti N Ti N Ti N Ti N Ti N Ti N Ti N Ti N Ti N Ti N Ti N Ti N Ti N Ti N Ti N Ti N Ti N Ti N Ti N Ti N Al Al Al Zr Al Al Zr Al Al Al Al Zr Al Al Zr Al Al Al Al Zr Al Al Zr Al Al Al Al Zr Al Al Zr Al Al Al Al Zr Al Al Zr Al Al Al Al Zr Al Al Zr Al Al Al Al Zr Al Al Zr Al Al Al Al Zr Al Al Zr Al Al Al Al Zr Al Al Zr Al Al Al Al Zr Al Al Zr Al", "substrate_atoms": 108, "positions_from_the_learned_potential_A": [[1.5, 1.49, 6.76], [0.0, 8.98, 6.57], [8.98, 8.98, 8.76], [1.5, 1.49, 8.74], [1.49, 1.5, 10.84], [8.98, 8.98, 10.87], [0.0, 8.98, 12.97], [1.5, 1.49, 12.97], [1.48, 1.47, 15.11], [0.0, 8.97, 15.06], [0.0, 8.9, 17.1], [1.42, 1.44, 17.24], [1.5, 4.49, 6.76], [0.0, 2.99, 6.57], [8.98, 2.99, 8.76], [1.5, 4.49, 8.74], [1.49, 4.49, 10.84], [8.98, 2.99, 10.87], [8.98, 2.99, 12.97], [1.5, 4.49, 12.96], [1.49, 4.47, 15.07], [8.97, 2.98, 15.08], [8.91, 2.95, 17.15], [1.51, 4.45, 17.17], [1.5, 7.48, 6.76], [0.0, 5.99, 6.57], [8.98, 5.98, 8.76], [1.5, 7.48, 8.74], [1.49, 7.48, 10.84], [8.98, 5.98, 10.87], [0.0, 5.98, 12.97], [1.5, 7.48, 12.97], [1.52, 7.47, 15.11], [0.01, 5.98, 15.08], [0.04, 5.92, 17.15], [1.56, 7.4, 17.23], [4.49, 1.49, 6.76], [2.99, 8.98, 6.57], [2.99, 8.98, 8.76], [4.49, 1.49, 8.74], [4.49, 1.5, 10.84], [2.99, 8.98, 10.87], [2.99, 0.0, 12.98], [4.49, 1.5, 12.97], [4.46, 1.51, 15.11], [2.99, 0.0, 15.15], [2.99, 0.0, 17.39], [4.43, 1.58, 17.24], [4.49, 4.49, 6.76], [2.99, 2.99, 6.57], [2.99, 2.99, 8.76], [4.49, 4.49, 8.74], [4.49, 4.49, 10.84], [2.99, 2.99, 10.87], [2.99, 2.99, 12.97], [4.49, 4.49, 12.95], [4.49, 4.51, 15.07], [2.98, 2.99, 15.06], [2.91, 2.99, 17.1], [4.48, 4.54, 17.16], [4.49, 7.48, 6.76], [2.99, 5.99, 6.57], [2.99, 5.98, 8.76], [4.49, 7.48, 8.74], [4.49, 7.48, 10.84], [2.99, 5.98, 10.87], [2.99, 5.99, 12.97], [4.49, 7.49, 12.97], [4.5, 7.51, 15.11], [3.0, 5.99, 15.06], [3.08, 5.99, 17.09], [4.57, 7.54, 17.23], [7.48, 1.49, 6.76], [5.99, 8.98, 6.57], [5.98, 8.98, 8.76], [7.48, 1.49, 8.74], [7.48, 1.5, 10.84], [5.99, 8.98, 10.87], [5.98, 0.0, 12.97], [7.48, 1.5, 12.95], [7.47, 1.5, 15.07], [5.98, 0.01, 15.06], [5.98, 0.09, 17.1], [7.44, 1.49, 17.16], [7.48, 4.49, 6.76], [5.99, 2.99, 6.57], [5.98, 2.99, 8.76], [7.48, 4.49, 8.74], [7.48, 4.49, 10.84], [5.99, 2.99, 10.87], [5.98, 2.99, 12.97], [7.48, 4.49, 12.97], [7.48, 4.49, 15.1], [5.98, 3.0, 15.08], [5.95, 3.06, 17.15], [7.48, 4.49, 17.23], [7.48, 7.48, 6.76], [5.99, 5.99, 6.57], [5.98, 5.98, 8.76], [7.48, 7.48, 8.74], [7.48, 7.48, 10.84], [5.99, 5.98, 10.87], [5.99, 5.99, 12.97], [7.49, 7.48, 12.95], [7.5, 7.48, 15.07], [5.99, 6.0, 15.07], [6.05, 6.03, 17.15], [7.53, 7.49, 17.16], [3.89, 7.17, 34.38], [1.2, 8.07, 34.39], [3.89, 2.68, 32.29], [2.99, 8.97, 32.19], [1.2, 8.07, 30.17], [3.89, 7.17, 30.17], [3.0, 8.97, 28.16], [2.1, 6.28, 28.04], [1.2, 8.07, 25.9], [3.9, 7.17, 25.9], [3.0, 8.97, 23.79], [2.07, 6.26, 23.68], [2.17, 1.94, 21.74], [4.94, 0.82, 21.74], [4.23, 2.2, 19.54], [3.0, 8.97, 20.19], [5.69, 3.58, 34.38], [2.99, 4.48, 34.39], [5.69, 8.07, 32.29], [4.79, 5.38, 32.19], [2.99, 4.48, 30.17], [5.69, 3.58, 30.17], [4.79, 5.38, 28.16], [3.9, 2.69, 28.04], [3.0, 4.48, 25.9], [5.69, 3.58, 25.9], [4.79, 5.37, 23.82], [3.93, 2.7, 23.68], [3.83, 7.02, 21.74], [6.56, 6.28, 21.6], [5.2, 7.74, 19.53], [4.47, 4.94, 19.21], [0.3, 5.38, 34.38], [6.59, 6.27, 34.39], [0.3, 0.89, 32.29], [8.38, 7.17, 32.19], [6.59, 6.28, 30.17], [0.3, 5.38, 30.17], [8.39, 7.17, 28.16], [7.49, 4.48, 28.04], [6.59, 6.27, 25.9], [0.31, 5.38, 25.9], [8.38, 7.18, 23.82], [7.49, 4.48, 23.61], [7.49, 8.97, 21.52], [1.05, 8.14, 21.74], [0.79, 1.23, 19.54], [7.94, 7.5, 19.22], [2.1, 1.79, 34.38], [8.38, 2.68, 34.39], [2.1, 6.28, 32.29], [1.2, 3.58, 32.19], [8.38, 2.69, 30.17], [2.1, 1.79, 30.17], [1.2, 3.58, 28.16], [0.3, 0.89, 28.04], [8.39, 2.68, 25.9], [2.1, 1.79, 25.9], [1.21, 3.6, 23.82], [0.29, 0.92, 23.67], [0.31, 5.41, 21.6], [3.0, 4.48, 21.52], [1.76, 6.77, 19.53], [1.52, 4.02, 19.23], [7.48, 8.97, 34.38], [4.79, 0.89, 34.39], [7.48, 4.48, 32.29], [6.59, 1.79, 32.19], [4.79, 0.89, 30.17], [7.48, 8.97, 30.17], [6.59, 1.79, 28.16], [5.69, 8.07, 28.04], [4.79, 0.89, 25.9], [7.49, 8.97, 25.9], [6.61, 1.79, 23.82], [5.71, 8.04, 23.67], [5.69, 3.55, 21.6], [8.42, 2.69, 21.6], [7.48, 4.49, 19.56], [7.03, 1.47, 19.22]], "relaxed_positions_A": [[1.5, 1.49, 6.76], [0.0, 8.98, 6.57], [8.98, 8.98, 8.76], [1.5, 1.49, 8.74], [1.49, 1.5, 10.84], [8.98, 8.98, 10.87], [0.0, 8.97, 12.97], [1.49, 1.49, 12.95], [1.48, 1.45, 15.07], [0.0, 8.96, 15.06], [0.04, 8.86, 17.08], [1.41, 1.43, 17.23], [1.5, 4.49, 6.76], [0.0, 2.99, 6.57], [8.98, 2.99, 8.76], [1.5, 4.49, 8.74], [1.49, 4.49, 10.84], [8.98, 2.99, 10.87], [8.98, 2.99, 12.97], [1.49, 4.49, 12.94], [1.5, 4.48, 15.04], [8.97, 2.98, 15.07], [8.9, 2.96, 17.1], [1.51, 4.44, 17.18], [1.5, 7.48, 6.76], [0.0, 5.99, 6.57], [8.98, 5.98, 8.76], [1.5, 7.48, 8.74], [1.49, 7.48, 10.84], [8.98, 5.98, 10.87], [0.0, 5.98, 12.97], [1.5, 7.48, 12.95], [1.54, 7.47, 15.07], [0.01, 5.98, 15.07], [0.04, 5.91, 17.11], [1.56, 7.39, 17.23], [4.49, 1.49, 6.76], [2.99, 8.98, 6.57], [2.99, 8.98, 8.76], [4.49, 1.49, 8.74], [4.49, 1.5, 10.84], [2.99, 8.98, 10.87], [2.99, -0.0, 12.93], [4.48, 1.5, 12.95], [4.45, 1.51, 15.07], [2.99, -0.0, 15.11], [2.99, -0.0, 17.37], [4.43, 1.58, 17.23], [4.49, 4.49, 6.76], [2.99, 2.99, 6.57], [2.99, 2.99, 8.76], [4.49, 4.49, 8.74], [4.49, 4.49, 10.84], [2.99, 2.99, 10.87], [2.99, 2.99, 12.97], [4.49, 4.49, 12.94], [4.48, 4.5, 15.04], [2.98, 2.99, 15.06], [2.87, 2.95, 17.08], [4.48, 4.54, 17.19], [4.49, 7.48, 6.76], [2.99, 5.99, 6.57], [2.99, 5.98, 8.76], [4.49, 7.48, 8.74], [4.49, 7.48, 10.84], [2.99, 5.98, 10.87], [3.0, 5.99, 12.97], [4.49, 7.49, 12.95], [4.5, 7.52, 15.07], [3.01, 5.99, 15.06], [3.11, 6.02, 17.08], [4.58, 7.54, 17.23], [7.48, 1.49, 6.76], [5.99, 8.98, 6.57], [5.98, 8.98, 8.76], [7.48, 1.49, 8.74], [7.48, 1.5, 10.84], [5.99, 8.98, 10.87], [5.98, 0.0, 12.97], [7.48, 1.5, 12.94], [7.47, 1.49, 15.04], [5.98, 0.02, 15.06], [5.94, 0.12, 17.08], [7.43, 1.48, 17.19], [7.48, 4.49, 6.76], [5.99, 2.99, 6.57], [5.98, 2.99, 8.76], [7.48, 4.49, 8.74], [7.48, 4.49, 10.84], [5.99, 2.99, 10.87], [5.98, 2.99, 12.97], [7.48, 4.49, 12.94], [7.48, 4.49, 15.06], [5.97, 3.0, 15.07], [5.95, 3.07, 17.1], [7.48, 4.49, 17.24], [7.48, 7.48, 6.76], [5.99, 5.99, 6.57], [5.98, 5.98, 8.76], [7.48, 7.48, 8.74], [7.48, 7.48, 10.84], [5.99, 5.98, 10.87], [5.98, 5.99, 12.97], [7.48, 7.48, 12.94], [7.49, 7.49, 15.04], [5.99, 6.0, 15.07], [6.06, 6.02, 17.11], [7.53, 7.49, 17.19], [3.89, 7.18, 34.45], [1.2, 8.08, 34.45], [3.89, 2.69, 32.36], [2.99, 8.98, 32.26], [1.2, 8.08, 30.23], [3.89, 7.18, 30.23], [2.99, 8.98, 28.22], [2.1, 6.29, 28.1], [1.2, 8.08, 25.97], [3.89, 7.18, 25.97], [2.99, 8.98, 23.82], [2.07, 6.27, 23.73], [2.15, 1.92, 21.76], [4.91, 0.85, 21.76], [4.19, 2.27, 19.55], [2.99, 8.98, 20.18], [5.68, 3.59, 34.45], [2.99, 4.49, 34.45], [5.68, 8.08, 32.36], [4.79, 5.39, 32.26], [2.99, 4.49, 30.23], [5.68, 3.59, 30.23], [4.79, 5.39, 28.22], [3.89, 2.69, 28.1], [2.99, 4.49, 25.97], [5.69, 3.59, 25.97], [4.79, 5.37, 23.83], [3.92, 2.71, 23.73], [3.84, 7.06, 21.76], [6.55, 6.28, 21.62], [5.27, 7.79, 19.55], [4.52, 5.04, 19.3], [0.3, 5.39, 34.45], [6.58, 6.28, 34.45], [0.3, 0.9, 32.36], [8.38, 7.18, 32.26], [6.58, 6.29, 30.23], [0.3, 5.39, 30.23], [8.38, 7.18, 28.22], [7.48, 4.49, 28.1], [6.59, 6.28, 25.97], [0.3, 5.39, 25.97], [8.37, 7.18, 23.83], [7.48, 4.49, 23.66], [7.48, 8.98, 21.58], [1.08, 8.13, 21.76], [0.72, 1.19, 19.55], [8.04, 7.45, 19.3], [2.09, 1.8, 34.45], [8.38, 2.69, 34.45], [2.09, 6.28, 32.36], [1.2, 3.59, 32.26], [8.38, 2.7, 30.23], [2.09, 1.8, 30.23], [1.2, 3.59, 28.22], [0.3, 0.9, 28.1], [8.38, 2.69, 25.97], [2.1, 1.79, 25.97], [1.2, 3.6, 23.83], [0.29, 0.92, 23.73], [0.3, 5.42, 21.63], [2.99, 4.49, 21.58], [1.8, 6.71, 19.55], [1.47, 3.94, 19.3], [7.48, 8.98, 34.45], [4.79, 0.9, 34.45], [7.48, 4.49, 32.36], [6.58, 1.8, 32.26], [4.79, 0.9, 30.23], [7.48, 8.98, 30.23], [6.59, 1.8, 28.22], [5.69, 8.08, 28.1], [4.79, 0.9, 25.97], [7.48, 8.98, 25.97], [6.6, 1.79, 23.83], [5.7, 8.06, 23.73], [5.69, 3.56, 21.62], [8.41, 2.7, 21.63], [7.48, 4.49, 19.56], [6.93, 1.52, 19.3]], "largest_force_eV_per_A": 0.044}, "run_times": ["structure search with the learned potential PET-MAD and D3 (188 atoms): 315 s on 16 vCPUs (AMD EPYC).", "r²SCAN+rVV10 relaxation of a slab in our DFT code, 5 runs (80 to 188 atoms): 34 to 431 s each on 16 vCPUs (AMD EPYC, Intel Xeon).", "r²SCAN+rVV10 single point of a slab in our DFT code, 5 runs (80 to 188 atoms): 48 to 324 s each on 16 vCPUs (AMD EPYC, Intel Xeon)."]}